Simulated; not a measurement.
{"formula": "BaGaSnH", "space_group": "P3m1", "property": "lattice thermal conductivity", "of": {"temperature_K": 600}, "method": {"name": "the phonons' Boltzmann equation with three-phonon, four-phonon and isotope scattering, and wave-like tunnelling between branches, on forces from r²SCAN", "program": "The DFT code, and phono3py 4.13, with our own scripts for the force constants, the four-phonon rates and the isotopes' scattering", "known_error": "In our test of r²SCAN near 300 K on 7 crystals with such strongly damped phonons, it was typically a factor of 1.4 from the measured value, and mostly too low. None of those was a metal or a magnet, or held hydrogen. Our first tests had four-phonon rates from the quartic constants alone. With this record's method, on r²SCAN's or r²SCAN+rVV10's forces from the DFT code, 68 crystals' conductivities near 300 K lay a median of 12% above their measured values, and missed them by a factor of 1.3 on average. Most of those have no molecular ion."}, "notes": ["The crystal is taken as perfectly ordered, and any mixing of its elements on one kind of site, as in a solid solution, would usually lower the conductivity, and greatly if their masses differ widely.", "The conductivity is a mean over directions, for the perfect lattice as it is at 0 K, whether or not that survives to this temperature.", "The force constants were fitted to the forces in 150 randomly displaced supercells, with Born charges found by perturbation theory with r²SCAN.", "The strongest bonds set the cubic forces' share, which says little of a loosely held atom.", "The carriers' medians are weighted by the heat that each mode carries, and that of the free path needn't be the product of the other two. These medians follow whichever modes still carry the heat, so more scattering can raise them.", "Branches are counted from the lowest at each wavevector.", "The phonons' mesh has 3,757 wavevectors, and a listed mode's share of the heat is that of all its equivalent wavevectors together. The modes nearest Γ also stand for the longer waves that the mesh misses, so their shares, and those of the lowest frequencies, depend on the mesh. The four-phonon rates are sampled at random, so the lifetime and share of a mode that is scattered mostly that way can be far off.", "Tunnelling between branches is in the conductivity, and is left out of the shares of the heat and of the medians.", "Hydrogen's zero-point motion is large, and its effect on the force constants is left out. In our test, r²SCAN gave LiH 1.5 times its measured conductivity, and NaH 3 times a pressed pellet's.", "Wavevectors q are in the reciprocal axes of the conventional cell.", "The values leave out spin–orbit coupling.", "The remaining notes are on the crystal's structure and ground state.", "With spin–orbit coupling a gap in r²SCAN is usually too narrow, so it needn't be nearer the real one than the gap without."], "caution": "Some of these results are doubtful; see the notes after them.", "values": {"conductivity_W_per_m_K": 3.0, "conductivity_by_axis_W_per_m_K": {"a": 3.5, "b": 3.5, "c": 2.2}, "isotopically_pure_conductivity_W_per_m_K": 3.1, "conductivity_in_100_nm_grains_W_per_m_K": 2.5, "conductivity_by_axis_within_one_100_nm_grain_W_per_m_K": {"a": 2.9, "b": 2.9, "c": 1.8}, "frequency_below_which_heat_is_carried_in_100_nm_grains_cm-1": {"50%": 60, "90%": 98}, "percent_of_heat_by_the_lowest_three_branches_in_100_nm_grains": 79, "lattice_thermal_diffusivity_mm2_per_s": 1.9, "isochoric_heat_capacity_MJ_per_m3_K": 1.56, "heat_carriers": {"median_free_path_nm": null, "median_speed_km_per_s": 1.9, "median_lifetime_ps": null, "percent_of_heat_capacity_that_carries_half_the_heat": null}, "frequency_below_which_heat_is_carried_cm-1": {"50%": 57, "90%": 95}, "percent_of_heat_by_frequency_cm-1": {"0 to 20": 6, "20 to 40": 21, "40 to 60": 28, "60 to 80": 27, "80 to 100": 10, "100 to 120": 4, "over 120": 4}, "percent_of_heat_by_branch": {"1": 23, "2": 30, "3": 29, "4": 6, "5": 4, "6": 4, "7 to 12": 4}, "modes_that_carry_the_most_heat": [{"branch": 3, "at": "q = (1/17, 0, 0)", "equivalent_wavevectors": 6, "frequency_cm-1": 21, "speed_km_per_s": 4.4, "lifetime_ps": null, "percent_of_heat": null}, {"branch": 2, "at": "q = (1/17, 0, 0)", "equivalent_wavevectors": 6, "frequency_cm-1": 13, "speed_km_per_s": 2.8, "lifetime_ps": null, "percent_of_heat": null}, {"branch": 3, "at": "q = (1/17, 0, 1/13)", "equivalent_wavevectors": 6, "frequency_cm-1": 24, "speed_km_per_s": 3.5, "lifetime_ps": null, "percent_of_heat": null}, {"branch": 2, "at": "q = (1/17, 1/17, 1/13)", "equivalent_wavevectors": 12, "frequency_cm-1": 25, "speed_km_per_s": 3.0, "lifetime_ps": null, "percent_of_heat": null}, {"branch": 2, "at": "q = (0, 1/17, 1/13)", "equivalent_wavevectors": 6, "frequency_cm-1": 14, "speed_km_per_s": 2.0, "lifetime_ps": null, "percent_of_heat": null}, {"branch": 3, "at": "q = (0, 0, 1/13)", "equivalent_wavevectors": 2, "frequency_cm-1": 15, "speed_km_per_s": 3.1, "lifetime_ps": null, "percent_of_heat": null}, {"branch": 1, "at": "q = (0, 1/17, 1/13)", "equivalent_wavevectors": 6, "frequency_cm-1": 14, "speed_km_per_s": 1.9, "lifetime_ps": null, "percent_of_heat": null}, {"branch": 3, "at": "q = (0, 1/17, 1/13)", "equivalent_wavevectors": 6, "frequency_cm-1": 29, "speed_km_per_s": 4.3, "lifetime_ps": null, "percent_of_heat": null}], "heat_capacity_weighted_anharmonic_linewidth_percent_of_frequency": 4.1, "that_linewidth_without_four_phonon_scattering_percent": 1.2, "cubic_forces_at_classical_thermal_displacements_percent_of_harmonic": 30, "four_phonon_percent_of_heat_carrying_phonons_scattering": 25, "tunnelling_percent_of_conductivity": 3}, "structure": {"cell": {"a": 4.561, "c": 5.387}, "sites": [["Ba", "1a", 0, 0, 0], ["Ga", "1b", "1/3", "2/3", 0.4172], ["Sn", "1c", "2/3", "1/3", 0.5419], ["H", "1b", "1/3", "2/3", 0.0985]], "relaxed_in": "r²SCAN", "starting_structure": "a calculated one from the Materials Project"}, "ground_state": {"method": "r²SCAN", "program": "dft", "energy_above_hull_meV_per_atom": 0, "magnetic_order": "none"}, "notes_on_the_results": {"notes": ["The isotopes' scattering is by Tamura's formula, with each atom's density of modes from our own sum over 83,333 wavevectors, in place of phono3py's widths.", "The four-phonon rates are our own sum of the golden rule. Beside the quartic constants, their amplitude has the cubic ones in second order, which cancel much of the quartic term where stiff bonds swing. Here four-phonon scattering still gives much of the mean linewidth. Small errors in the fitted constants can spoil that cancellation, so the linewidth may be too high, and the conductivity too low.", "Resonances, which the three-phonon rates already count, are subtracted from the four-phonon ones, and a rate that then falls below zero is set to zero.", "In a piezoelectric crystal single modes' lifetimes are sensitive to the dynamical quadrupoles, which are left out. So the listed modes have no lifetimes or shares of the heat, and only the speed is given for the carriers.", "The conductivity would be 43% higher without four-phonon scattering, and 2% lower in the relaxation-time approximation.", "Our own correction for the longest sound waves, which phono3py's mesh samples poorly, gives 5% of the conductivity.", "The grains' walls are taken to scatter every phonon. The conductivity in grains includes 0.10 W/(m K) of tunnelling, which was calculated again with the walls' scattering added to the modes' widths. The values by axis within one grain include tunnelling.", "Tunnelling isn't calculated again for the mean values without four-phonon scattering and with one isotope of each element, but is held at 0.10 W/(m K).", "By the fitted force constants, the lowest optical mode at Γ is 90 cm⁻¹, moving the atoms mostly perpendicular to c, with 58% of its kinetic energy on Ba, 29% on Sn and 14% on Ga; and the lowest mode of the waves that double the cell, at L, is 52 cm⁻¹, moving the atoms mostly perpendicular to c, with 43% of its kinetic energy on Ba, 35% on Sn and 22% on Ga. A mode can be low because its atoms are heavy, so these shares needn't show which atom is held most loosely.", "At 600 K its phonons are strongly damped. Heat then also shifts their frequencies, which is left out, and can change the value by a third or more.", "A separate calculation of its harmonic spectrum, by frozen waves, found no imaginary mode at its own wavevectors.", "The remaining notes are on the crystal's structure and ground state.", "At its size, the gap in r²SCAN is typically 20 to 40% too narrow, by our tests, and can be under half the real one."]}, "run_times": {"this_property": ["Drawing of randomly displaced supercells: 1 s on 4 vCPUs (Intel Xeon).", "r²SCAN single point, 140 runs: from 7 s (16 atoms, 12 k-points) to 28 s (24 atoms, 12 k-points) on 4 vCPUs, summing to 38 min.", "r²SCAN single point, 14 runs: from 9 s (32 atoms, 12 k-points) to 21 s (32 atoms, 3×3×3 k-mesh) on 16 vCPUs (AMD EPYC), summing to 2.8 min.", "r²SCAN DFPT permittivity and Born charges with their ground state (4 atoms, 448 k-points, 1,183-point k-mesh for the density and further k-points of its own for the field's response): 24 s on 16 vCPUs (AMD EPYC).", "phono3py and our own script, phonon Boltzmann transport with three-phonon scattering and randomly sampled four-phonon processes, after a fit of force constants to given forces (4 atoms, 3,757 three-phonon q-points): 10 min on 16 vCPUs (AMD EPYC).", "Together these used 6.1 vCPU-hours."]}}